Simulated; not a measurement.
{"formula": "Eu", "space_group": "Cmme", "property": "plasma frequency and Fermi velocity", "method": {"name": "r²SCAN", "program": "The DFT code and BoltzTraP2 26.3.1", "known_error": "In our tests on 28 metals, its plasma frequencies missed the measured ones by 13% in the median and were mostly too high, most of all in the magnets Fe and FeSn, at 1.7 and 2.6 times the measured."}, "notes": ["BoltzTraP2 interpolated the bands from 553 irreducible k-points. The sums over the Fermi surface are at 300 K, without spin–orbit coupling. The plasma frequency is Drude's, unscreened. All electrons are taken to have one mean free path λ, which isn't calculated. Correlations that make electrons heavier are left out.", "These are the figures of the magnetic order that is given, and can change much with that order.", "The remaining notes are on the crystal's structure and ground state.", "r²SCAN puts Eu's filled 4f levels too high, which narrows the gap of a compound of divalent Eu or closes it, and its volume can be 5% too small.", "r²SCAN can choose the wrong magnetic order in a metal."], "caution": "The crystal's structure or ground state is in some doubt; see the notes after the results.", "values": {"plasma_frequency_eV": 1.59, "rms_fermi_velocity_1e5_m_per_s": 2.7, "resistivity_times_mean_free_path_1e-16_ohm_m2": 55.6, "lowest_plasma_frequency_eV": 0.94, "highest_plasma_frequency_eV": 1.9, "resistivity_times_mean_free_path_along_best_axis_1e-16_ohm_m2": 39.4, "resistivity_times_mean_free_path_along_worst_axis_1e-16_ohm_m2": 167}, "structure": {"cell": {"a": 4.588, "b": 6.152, "c": 6.132}, "sites": [["Eu", "4g", 0, 0.25, 0.2346]], "relaxed_in": "r²SCAN", "starting_structure": "a measured one from the Crystallography Open Database"}, "ground_state": {"method": "r²SCAN", "program": "dft", "energy_above_hull_meV_per_atom": 0, "magnetic_order": "antiferromagnetic"}, "notes_on_the_results": {"notes": ["The plasma frequency is 1.90 eV along b, 1.77 along a and 0.94 along c, with a root mean square of 1.59.", "The resistivity times λ is 39.4 × 10⁻¹⁶ Ω m² along a, 44.3 along b and 167 along c, with a harmonic mean of 55.6.", "The remaining notes are on the crystal's structure and ground state.", "Its volume ends 8% smaller than in the measured structure from which it began, which is beyond the usual error.", "The crystal's relaxation began in space group Im-3m with 1 atom in the primitive cell, and didn't keep that symmetry.", "A non-collinear magnetic order, of which none was calculated, is likely to be lower."]}, "run_times": {"this_property": ["r²SCAN single point with band energies, 5 runs (4 atoms, 1,440 k-points, spin-polarised): from 21 s (bands at 553 k-points) to 38 s (bands at 226 k-points) on 16 vCPUs, summing to 2.5 min.", "BoltzTraP2, band interpolation and Boltzmann transport, 3 runs (4 atoms, 20 bands): from 11 s (86 irreducible k-points) to 11 s (553 irreducible k-points) on 4 vCPUs (Intel Xeon), summing to 33 s.", "Together these used 43 vCPU-minutes."]}}